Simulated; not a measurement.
{"material": "amorphous SiO₂/largely crystalline HfO₂ with an oxide layer of Mo, at 10.9×10¹⁴ cations/cm²", "family": "thinner and thicker dipole layers between amorphous silica and largely crystalline hafnia", "design": {"dopant": "Mo", "codopant": null, "share": 50, "cations": 12}, "added_cations_1e14_per_cm2": {"Mo": 10.88}, "method": "Learned potentials made this structure. NEP89 quenched the two films, and PET-MAD relaxed them, and then, with every mass set to 25 u, melted the middle of the stack at 5000 K, held it at 3200 K for 4.5 ps, cooled it to 1400 K in 9 ps and then to 100 K, and relaxed it. r²SCAN at 500 eV (PAW, Γ point, dipole correction) then relaxed it for up to 12 steps, towards 0.12 eV/Å. Atoms tagged 0 stayed where the potentials put them, and those tagged 2 moved as one body. The undoped stacks' and crystalline oxides' values were calculated beforehand in the DFT code, with the same PAW files. A threshold shift is the vacuum step of a blank, which is the same stack with a layer of HfO₂, less this stack's. The blank's layer has as many cations as this one. What HSE06 adds to the blank is taken from a blank with eight. No cell was tested for whether bonds still join the silica to the hafnia.", "check_against_measurements": "At this dose the method failed its check. With La, Al and Y, mean shifts from the blank were 0.37 V off, where predicting no shift gives 0.29, though the three came out in the measured order. From the stack with no layer, which wasn't the check's zero, they were 0.20 V off. The measured values were interpolated or scaled from other doses, and the other elements and quantities are unchecked at this one. No measured shift was compared for Mo.", "limits": "There is no silicon channel, gate metal or fixed charge, and the layer was put at the interface by hand. The potentials have no explicit long-range electrostatics. PET-MAD's energies favour large dipoles more than r²SCAN's do, so it probably exaggerates differences between layers. The slab's free faces can set its gap. The melt's height is fixed by an assumed volume for each oxide, which the added thickness mostly repeats.", "note": "This is one small glass. Its step scatters from glass to glass by 0.6 to 1.2 V, depending on the layer, so only the mean of many is a prediction. A state's shares are as the DFT code divides it among the atoms, and another division would give other shares.", "zero_of_the_shifts": "The blank only adds HfO₂ to HfO₂, which should shift nothing, yet its vacuum step lies 0.41 ± 0.05 V from that of the stack with no layer, for an unknown cause. So the zero of these shifts is unsure by about that much, and those from the blank were mostly more negative than the measured ones.", "threshold_shift_of_all_cells_V": {"mean": -0.455, "standard_error": 0.092, "cells": 126, "mean_from_the_stack_with_no_layer": -0.041}, "r2SCAN": {"vacuum_step_hafnia_less_silica_eV": -1.538, "slab_gap_eV": 2.174, "highest_filled_state_shares": {"Si": 0.0, "O": 0.95, "Hf": 0.05, "Mo": 0.0}, "lowest_empty_state_shares": {"Si": 0.0, "O": 0.39, "Hf": 0.0, "Mo": 0.61}, "threshold_shift_V": 0.223, "largest_force_left_eV_per_angstrom": 0.437, "dopants": {"Mo": {"effective_coordination_number": 3.8, "oxygen_bond_angstrom": 1.777, "share_of_its_oxygens_on_Si": 0.15, "share_of_its_oxygens_on_Hf": 0.2}}, "Si_O_Si_bridges": 45, "oxygens_on_one_Si": 6, "O_O_bonds": 0}, "structure_from_the_learned_potentials": {"cell_angstrom": [10.5, 10.5, 33.0], "elements": "Si Si Si Si O Si O O O O O O O O Si O Si O O O O Si Si O Si O Si Si O Si O Si O O Si O O Si Si O Si O O O Si O Si O O O O O O O O Si O O O Si O O O O O O Si O O O Si O O O O Hf Hf Hf O O Hf O Hf O Hf O O Hf O O Hf Hf O O Hf Hf O O Hf Hf O O O O Hf O O Hf O Hf O O Hf O O O O O O O Hf O O O O Hf Hf O O O O O Hf Hf O O O O O O O O Hf Hf Mo Mo Mo Mo O O O O O Mo O O Mo O O O O O O O O O O Mo O O Mo O Mo O Mo O O O O O O O Mo O O O Mo O O O O O", "tags": "101101010100101010011001100100000010100100011100110111110010110101011110122222222111122111122121111111221112212121212212111211212211122212122222111111111111111111111111111111111111111111111111", "positions_angstrom": [[4.569, 1.54, 10.919], [0.029, 0.477, 6.263], [5.854, 0.23, 13.098], [1.793, 1.589, 10.141], [0.359, 4.674, 5.624], [9.448, 2.6, 10.969], [9.82, 3.483, 7.646], [8.916, 1.293, 11.763], [0.684, 6.24, 7.833], [6.714, 10.278, 11.796], [0.181, 1.954, 5.611], [3.672, 9.9, 7.915], [10.026, 7.233, 10.26], [10.15, 7.222, 5.635], [4.746, 3.964, 9.512], [7.643, 7.976, 5.713], [10.364, 6.06, 9.2], [6.54, 6.491, 7.511], [8.519, 3.264, 5.343], [4.701, 0.128, 10.114], [1.089, 8.517, 12.098], [5.299, 6.483, 8.523], [2.772, 0.63, 7.314], [1.606, 5.377, 16.484], [8.259, 10.369, 11.382], [7.267, 3.893, 7.565], [9.726, 9.904, 8.784], [2.183, 5.04, 11.034], [4.418, 3.445, 8.014], [9.18, 8.419, 6.139], [9.658, 9.838, 5.464], [4.358, 3.107, 6.444], [4.987, 6.878, 5.432], [2.139, 1.494, 8.542], [0.287, 4.422, 12.868], [1.559, 10.446, 6.471], [2.201, 9.298, 18.816], [0.732, 6.16, 6.203], [6.57, 6.749, 5.922], [5.103, 8.011, 9.109], [3.713, 6.039, 6.095], [9.44, 8.628, 7.758], [3.912, 6.239, 7.699], [5.482, 2.753, 10.314], [4.156, 9.29, 9.337], [2.549, 6.409, 11.849], [8.556, 4.02, 8.52], [9.779, 0.637, 7.708], [4.468, 7.276, 15.457], [8.928, 9.092, 12.148], [2.232, 6.563, 5.702], [0.375, 2.324, 10.259], [5.679, 5.289, 9.533], [1.723, 0.346, 11.192], [8.419, 3.099, 9.832], [1.558, 9.311, 10.786], [7.074, 5.351, 5.272], [8.817, 5.601, 8.843], [9.566, 3.774, 12.056], [9.993, 3.36, 6.034], [0.866, 5.128, 10.073], [3.123, 2.238, 10.748], [3.708, 4.437, 5.747], [0.568, 9.493, 9.517], [3.584, 1.677, 6.355], [1.712, 4.015, 12.216], [7.146, 3.866, 5.94], [3.409, 4.607, 10.15], [2.915, 8.696, 10.195], [8.5, 10.194, 9.785], [1.441, 7.114, 12.806], [5.812, 2.971, 5.71], [0.984, 2.816, 23.464], [0.742, 6.687, 27.675], [7.746, 6.687, 27.668], [4.245, 0.068, 26.197], [5.994, 2.732, 27.298], [7.745, 0.07, 26.199], [5.995, 4.203, 25.905], [9.497, 6.732, 25.712], [9.494, 2.732, 27.304], [0.778, 2.166, 18.226], [4.481, 9.648, 22.21], [7.781, 2.911, 23.864], [0.528, 9.672, 22.067], [5.996, 6.731, 25.712], [9.495, 4.203, 25.914], [4.329, 4.341, 22.437], [10.206, 6.261, 19.318], [4.226, 5.618, 24.117], [7.717, 9.558, 22.483], [7.745, 5.318, 26.195], [7.741, 3.88, 27.725], [0.72, 5.608, 24.097], [0.745, 5.32, 26.2], [7.725, 4.398, 22.418], [2.501, 5.366, 22.209], [9.359, 8.398, 22.062], [0.615, 4.422, 22.317], [2.57, 1.465, 23.505], [9.425, 3.135, 21.973], [1.089, 3.85, 20.404], [2.491, 1.483, 25.715], [2.494, 9.456, 25.914], [9.506, 1.746, 23.543], [0.688, 0.35, 23.944], [4.802, 8.746, 17.748], [0.743, 0.07, 26.201], [5.996, 1.48, 25.715], [5.963, 7.025, 23.624], [2.491, 6.734, 25.717], [7.948, 7.271, 18.249], [4.245, 5.319, 26.196], [5.927, 5.584, 22.27], [4.246, 6.685, 27.671], [4.31, 0.309, 24.022], [9.494, 9.454, 25.909], [4.246, 3.878, 27.723], [4.181, 2.864, 23.849], [5.996, 9.452, 25.908], [6.025, 1.793, 23.619], [6.103, 8.378, 22.121], [7.744, 5.612, 24.053], [0.744, 1.438, 27.676], [4.4, 4.274, 20.23], [9.512, 7.068, 23.609], [2.494, 2.732, 27.301], [0.876, 8.137, 23.537], [7.743, 9.129, 27.725], [0.742, 9.13, 27.726], [7.758, 0.377, 24.097], [9.048, 3.726, 19.34], [2.451, 6.848, 23.644], [2.493, 7.982, 27.302], [4.245, 9.127, 27.725], [0.745, 3.88, 27.728], [2.458, 6.498, 18.996], [7.745, 1.437, 27.674], [7.746, 8.133, 23.979], [4.244, 1.436, 27.67], [2.495, 4.205, 25.912], [9.494, 1.483, 25.718], [5.995, 7.981, 27.298], [9.494, 7.981, 27.298], [4.372, 2.535, 19.991], [0.159, 2.451, 19.756], [8.728, 10.056, 19.053], [9.293, 3.044, 15.245], [2.529, 10.307, 22.21], [7.221, 7.62, 10.418], [9.719, 6.263, 15.6], [8.378, 9.052, 14.757], [1.353, 7.992, 20.944], [8.403, 5.807, 18.968], [0.744, 1.083, 20.711], [4.464, 0.291, 20.027], [3.922, 9.29, 19.175], [0.184, 6.051, 12.824], [7.88, 3.603, 14.55], [6.939, 0.853, 14.135], [6.216, 9.972, 16.173], [6.054, 3.133, 22.034], [6.244, 2.414, 19.353], [9.507, 5.634, 22.199], [9.315, 1.207, 15.231], [7.344, 1.86, 16.927], [9.308, 3.551, 16.903], [0.808, 6.754, 15.938], [3.056, 9.603, 15.844], [10.181, 9.316, 19.648], [1.142, 7.493, 19.234], [8.033, 6.203, 12.511], [4.596, 8.946, 15.622], [7.188, 4.617, 17.944], [8.534, 7.394, 11.429], [1.716, 7.374, 14.375], [9.306, 0.38, 22.085], [0.251, 3.79, 14.366], [8.629, 9.894, 17.29], [0.658, 7.905, 17.379], [4.083, 8.23, 20.546], [5.064, 9.534, 13.847], [7.631, 2.877, 18.298], [7.429, 9.562, 20.088], [7.624, 5.759, 20.49], [4.048, 8.089, 23.492], [7.837, 10.426, 15.52], [4.834, 1.324, 12.496], [8.834, 1.383, 19.235], [6.081, 0.417, 22.156], [3.385, 2.325, 21.562], [3.46, 2.355, 18.602]]}, "structure_after_r2SCAN": {"cell_angstrom": [10.5, 10.5, 33.0], "elements": "Si Si Si Si O Si O O O O O O O O Si O Si O O O O Si Si O Si O Si Si O Si O Si O O Si O O Si Si O Si O O O Si O Si O O O O O O O O Si O O O Si O O O O O O Si O O O Si O O O O Hf Hf Hf O O Hf O Hf O Hf O O Hf O O Hf Hf O O Hf Hf O O Hf Hf O O O O Hf O O Hf O Hf O O Hf O O O O O O O Hf O O O O Hf Hf O O O O O Hf Hf O O O O O O O O Hf Hf Mo Mo Mo Mo O O O O O Mo O O Mo O O O O O O O O O O Mo O O Mo O Mo O Mo O O O O O O O Mo O O O Mo O O O O O", "tags": "101101010100101010011001100100000010100100011100110111110010110101011110122222222111122111122121111111221112212121212212111211212211122212122222111111111111111111111111111111111111111111111111", "positions_angstrom": [[4.651, 1.538, 10.918], [0.029, 0.477, 6.263], [6.036, 0.516, 13.229], [1.804, 1.632, 10.14], [0.359, 4.674, 5.624], [9.563, 2.737, 11.024], [9.82, 3.483, 7.646], [9.092, 1.389, 11.778], [0.684, 6.24, 7.833], [6.87, 10.471, 11.95], [0.181, 1.954, 5.611], [3.672, 9.9, 7.915], [9.903, 7.287, 10.262], [10.15, 7.222, 5.635], [4.748, 3.964, 9.505], [7.643, 7.976, 5.713], [10.342, 6.119, 9.212], [6.54, 6.491, 7.511], [8.519, 3.264, 5.343], [4.839, 0.127, 10.114], [1.163, 8.504, 12.084], [5.299, 6.483, 8.523], [2.772, 0.63, 7.314], [2.59, 5.69, 16.563], [8.394, 10.477, 11.46], [7.267, 3.893, 7.565], [9.726, 9.904, 8.784], [2.23, 5.097, 11.037], [4.418, 3.445, 8.014], [9.18, 8.419, 6.139], [9.658, 9.838, 5.464], [4.358, 3.107, 6.444], [4.987, 6.878, 5.432], [2.139, 1.494, 8.542], [0.448, 4.496, 12.977], [1.559, 10.446, 6.471], [2.799, 10.002, 19.123], [0.732, 6.16, 6.203], [6.57, 6.749, 5.922], [5.127, 8.016, 9.108], [3.713, 6.039, 6.095], [9.44, 8.628, 7.758], [3.912, 6.239, 7.699], [5.515, 2.771, 10.294], [4.209, 9.322, 9.34], [2.694, 6.44, 11.843], [8.556, 4.02, 8.52], [9.779, 0.637, 7.708], [4.899, 7.768, 15.945], [9.052, 9.217, 12.261], [2.232, 6.563, 5.702], [0.474, 2.513, 10.263], [5.66, 5.303, 9.55], [1.56, 0.393, 11.165], [8.486, 3.194, 9.906], [1.554, 9.346, 10.769], [7.074, 5.351, 5.272], [8.817, 5.601, 8.843], [9.696, 3.862, 12.184], [9.993, 3.36, 6.034], [0.881, 5.282, 10.146], [3.171, 2.146, 10.773], [3.708, 4.437, 5.747], [0.598, 9.431, 9.459], [3.584, 1.677, 6.355], [1.814, 4.068, 12.234], [7.146, 3.866, 5.94], [3.372, 4.546, 10.108], [2.968, 8.81, 10.241], [8.566, 10.202, 9.861], [1.662, 7.181, 12.863], [5.812, 2.971, 5.71], [1.73, 3.428, 24.011], [1.472, 7.312, 28.279], [8.475, 7.312, 28.272], [4.974, 0.693, 26.801], [6.724, 3.358, 27.902], [8.474, 0.695, 26.803], [6.724, 4.828, 26.509], [10.226, 7.356, 26.316], [10.223, 3.357, 27.908], [1.616, 2.693, 18.67], [5.158, 10.212, 22.866], [8.489, 3.522, 24.507], [1.252, 10.365, 22.657], [6.725, 7.356, 26.316], [10.225, 4.828, 26.518], [5.1, 4.968, 22.97], [10.9, 6.828, 19.648], [4.97, 6.193, 24.698], [8.434, 10.195, 23.012], [8.475, 5.943, 26.799], [8.47, 4.505, 28.329], [1.444, 6.194, 24.68], [1.474, 5.945, 26.804], [8.461, 5.005, 23.028], [3.227, 5.952, 22.756], [10.113, 9.081, 22.631], [1.331, 5.015, 22.833], [3.305, 2.111, 24.134], [10.129, 3.788, 22.636], [1.776, 4.226, 20.973], [3.221, 2.108, 26.319], [3.223, 10.081, 26.518], [10.216, 2.395, 24.18], [1.424, 0.962, 24.566], [5.269, 9.41, 18.044], [1.472, 0.695, 26.805], [6.726, 2.105, 26.319], [6.728, 7.637, 24.231], [3.22, 7.359, 26.321], [8.472, 7.931, 19.077], [4.974, 5.944, 26.8], [6.697, 6.235, 22.859], [4.976, 7.31, 28.274], [5.024, 0.913, 24.648], [10.223, 10.08, 26.513], [4.975, 4.503, 28.327], [4.881, 3.459, 24.365], [6.725, 10.077, 26.512], [6.747, 2.387, 24.197], [6.805, 8.994, 22.735], [8.509, 6.247, 24.654], [1.473, 2.062, 28.279], [5.325, 5.106, 20.815], [10.272, 7.701, 24.169], [3.224, 3.357, 27.905], [1.689, 8.709, 23.982], [8.472, 9.754, 28.329], [1.471, 9.755, 28.33], [8.429, 0.985, 24.67], [9.833, 4.086, 19.807], [3.183, 7.373, 24.256], [3.223, 8.607, 27.906], [4.975, 9.752, 28.328], [1.474, 4.505, 28.332], [3.179, 7.162, 19.627], [8.474, 2.062, 28.278], [8.506, 8.757, 24.517], [4.973, 2.061, 28.274], [3.224, 4.83, 26.516], [10.223, 2.108, 26.322], [6.724, 8.606, 27.902], [10.223, 8.606, 27.902], [5.048, 3.425, 20.373], [0.884, 2.891, 20.154], [9.134, 10.466, 19.262], [9.641, 3.365, 15.62], [3.264, 11.055, 22.754], [7.092, 7.697, 10.832], [10.569, 6.462, 16.071], [8.131, 9.501, 15.181], [1.81, 8.867, 21.184], [9.105, 6.406, 19.484], [1.317, 1.4, 21.035], [5.066, 1.307, 19.827], [4.523, 10.168, 19.46], [0.424, 6.119, 13.035], [8.269, 4.184, 15.149], [7.089, 1.31, 14.199], [6.138, 10.969, 16.392], [6.819, 3.761, 22.66], [7.011, 3.222, 19.769], [10.272, 6.305, 22.744], [9.436, 1.536, 15.453], [7.835, 2.51, 17.29], [10.06, 3.762, 17.271], [1.666, 7.024, 16.137], [3.252, 9.922, 16.059], [10.637, 9.648, 19.311], [1.836, 8.159, 19.536], [8.301, 6.343, 12.775], [4.863, 9.454, 15.939], [8.191, 5.251, 18.282], [8.578, 7.51, 11.595], [2.158, 7.551, 14.357], [10.037, 1.061, 22.73], [0.492, 3.875, 14.483], [8.385, 10.408, 17.654], [1.646, 8.182, 17.596], [4.805, 9.299, 20.976], [5.322, 9.866, 14.124], [8.39, 3.422, 18.676], [8.209, 10.222, 20.726], [8.418, 6.01, 21.003], [4.749, 8.662, 24.095], [7.816, 11.024, 15.773], [4.915, 1.422, 12.51], [9.517, 1.777, 19.324], [6.704, 1.03, 22.687], [4.163, 3.063, 21.944], [4.054, 3.614, 19.048]]}, "run_times": ["melt and quench of 2 cells with the learned potential PET-MAD, 64 runs (192 atoms): 2,609 to 7,186 s each on 4 vCPUs (AMD EPYC, Intel Xeon).", "r²SCAN relaxation, 127 runs (192 atoms): 134 to 1,825 s each on 16 vCPUs (AMD EPYC, Intel Xeon).", "HSE06 single point, 4 runs (192 atoms): 673 to 874 s each on 16 vCPUs (AMD EPYC)."]}